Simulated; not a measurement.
{"formula": "BaPdSi", "space_group": "P2_13", "property": "plasma frequency and Fermi velocity", "method": {"name": "r²SCAN", "program": "The DFT code and BoltzTraP2 26.3.1", "known_error": "In our tests on 28 metals, its plasma frequencies missed the measured ones by 13% in the median and were mostly too high, most of all in the magnets Fe and FeSn, at 1.7 and 2.6 times the measured."}, "notes": ["BoltzTraP2 interpolated the bands from 48 irreducible k-points. The sums over the Fermi surface are at 300 K, without spin–orbit coupling. The plasma frequency is Drude's, unscreened. All electrons are taken to have one mean free path λ, which isn't calculated. Correlations that make electrons heavier are left out."], "caution": "The crystal's structure or ground state is in some doubt; see the notes after the results.", "values": {"plasma_frequency_eV": 2.26, "rms_fermi_velocity_1e5_m_per_s": 4.77, "resistivity_times_mean_free_path_1e-16_ohm_m2": 46.1}, "structure": {"cell": {"a": 6.703}, "sites": [["Ba", "4a", 0.1132, 0.1132, 0.1132], ["Pd", "4a", 0.845, 0.845, 0.845], ["Si", "4a", 0.4047, 0.4047, 0.4047]], "relaxed_in": "r²SCAN", "starting_structure": "a calculated one from the Materials Project"}, "ground_state": {"method": "r²SCAN", "program": "dft", "energy_above_hull_meV_per_atom": 0, "magnetic_order": "none"}, "notes_on_the_results": {"notes": ["The remaining notes are on the crystal's structure and ground state.", "Learned potentials relaxed some other structures of this formula and put them higher, and DFT didn't calculate them, so one may still be lower."]}, "run_times": {"this_property": ["r²SCAN single point with band energies (12 atoms, 250 k-points, bands at 22 k-points): 20 s on 4 vCPUs (AMD EPYC).", "r²SCAN single point with band energies, 2 runs (12 atoms, 250 k-points): 13 s (bands at 48 k-points) and 58 s (bands at 320 k-points) on 16 vCPUs.", "BoltzTraP2, band interpolation and Boltzmann transport, 2 runs (12 atoms, 8 bands): 3 s (22 irreducible k-points) and 3 s (48 irreducible k-points) on 4 vCPUs (AMD EPYC).", "Together these used 21 vCPU-minutes."]}}